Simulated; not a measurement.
{"formula": "SrCu2GeS4", "space_group": "P3_221", "property": "surface energy and band edges", "of": {"face": "(1 0 -1 0)", "terminations": ["half a plane of S, with S at 0.69 Å and Cu at 0.84 Å beneath it as cut", "half a plane of S, with Ge at 0.28 Å beneath it as cut"]}, "method": {"name": "r²SCAN on a slab, with HSE06 for the band edges that are marked so", "program": "our DFT code", "known_error": "In our tests on ten faces, ionisation energies were on average 0.4 eV off in HSE06 and 0.8 in r²SCAN, and up to 1.1 and 1.7 too low (MgO), and seven faces' affinities 0.3 and 0.4 eV off on average, and up to 0.9 and 1.2; the surface energy is untested."}, "notes": ["The band edges are the crystal's own, and leave out the face's states in the gap, which either side may hold.", "The cut leaves half of one plane on each side, and a face that ends in a whole plane can have very different values.", "The cut breaks 6.4 Sr–S (3.11 to 3.20 Å), 4.3 Cu–S (2.29 to 2.34 Å) and 2.7 Ge–S (2.23 Å) bonds per nm², for the two new faces together.", "The slab's two sides differ, so its energy and stress are their means, and any pair of numbers is in the order of the terminations.", "The slab is bare and stoichiometric. A learned potential (PET-OMat) chose its cut and starting positions, from which r²SCAN relaxed it, with its middle held. A reconstruction may have been missed.", "The remaining notes are on the crystal's structure and ground state.", "r²SCAN puts Cu's and Ag's filled d levels too high, so such a compound's gap is typically 0.6 to 1.1 eV too narrow, and can close."], "values": {"mean_surface_energy_J_per_m2": 0.62, "ionisation_energy_eV": [5.03, 4.93], "electron_affinity_eV": [3.5, 3.4], "ionisation_energy_hse06_eV": [5.63, 5.51], "electron_affinity_hse06_eV": [3.24, 3.13], "empty_surface_states_below_conduction_bottom_eV": 0.33, "mean_tensile_surface_stress_averaged_over_directions_N_per_m": 0.2, "outer_atoms_move_out_from_slab_middle_A": [{"S": -0.52}, {"S": -0.02}]}, "structure": {"cell": {"a": 6.138, "c": 15.208}, "sites": [["Sr", "3a", 0.4454, 0, "2/3"], ["Cu", "6c", 0.0752, 0.4237, 0.5782], ["Ge", "3b", 0.2854, 0, "1/6"], ["S", "6c", 0.0371, 0.5277, 0.948], ["S", "6c", 0.1022, 0.7674, 0.5022]], "relaxed_in": "r²SCAN", "starting_structure": "a measured one from the Crystallography Open Database", "slab": {"atoms": 144, "thickness_A": 15.9, "surface_cell": {"a": 6.14, "b": 30.42, "gamma": 90.0}}}, "ground_state": {"method": "r²SCAN", "program": "our DFT code", "energy_above_hull_meV_per_atom": 0, "magnetic_order": "none"}, "notes_on_the_results": {"notes": ["Relaxing forms new S–S bonds of 2.14 Å.", "Another cut of this face gives 0.6 J/m², as the mean of its two sides.", "Another cut of this face gives 0.69 J/m².", "The remaining notes are on the crystal's structure and ground state.", "The crystal's relaxation began in space group P3_2 with 24 atoms in the primitive cell, and ended within 0.03 Å of the higher symmetry of space group P3_221.", "An estimate puts this formula's other structure higher. It rests on a stored DFT result in ABINIT's r²SCAN, shifted by a fit to the scale of our DFT code's r²SCAN. Only the shift depends on a structure that a learned potential relaxed."]}, "run_times": {"this_property": ["The learned potential PET-OMat, first guess at the structure, which DFT may not use (24 atoms): 10 s on 4 vCPUs (Intel Xeon).", "The learned potential PET-OMat, screening and relaxations of candidate slabs, 5 runs: from 60 s (at most 128 atoms, 1 face) to 5.0 min (at most 128 atoms, 13 faces) on 16 vCPUs (AMD EPYC), summing to 14 min.", "Our DFT code, r²SCAN relaxation in a fixed cell, 10 runs (cell with vacuum): from 27 s (48 atoms, 6 k-points, 5 steps) to 6.3 min (144 atoms, 4 k-points, 8 steps) on 16 vCPUs (AMD EPYC), summing to 18 min.", "Our DFT code, r²SCAN single point, 23 runs: from 17 s (48 atoms, 4 k-points, cell with vacuum) to 6.8 min (144 atoms, 18 k-points, cell with vacuum) on 16 vCPUs (AMD EPYC), summing to 38 min.", "Our DFT code, r²SCAN single point, 4 runs: from 41 s (48 atoms, 2 k-points, cell with vacuum) to 77 s (24 atoms, 48 k-points) on 4 vCPUs (AMD EPYC), summing to 3.8 min.", "Our DFT code, r²SCAN single point with band energies, 5 runs (cell with vacuum): from 2.4 min (72 atoms, 8 k-points, bands at 17 k-points) to 7.6 min (144 atoms, 5 k-points, bands at 11 k-points) on 16 vCPUs (AMD EPYC), summing to 22 min.", "Our DFT code, r²SCAN single point with band energies (24 atoms, 32 k-points, bands at 1 k-point): 26 s on 4 vCPUs (AMD EPYC).", "Our DFT code, HSE06 single point with band energies (24 atoms, 32 k-points, bands at 4 k-points): 3.4 min on 16 vCPUs (Intel Xeon).", "Our DFT code, HSE06 single point, 5 runs (cell with vacuum): from 61 s (48 atoms, 2 k-points) to 9.3 min (96 atoms, 3 k-points) on 16 vCPUs (AMD EPYC), summing to 15 min.", "Together these used 30 vCPU-hours.", "These runs were for 5 cuts of its faces together."]}}